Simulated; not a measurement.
{"formula": "MgAg2Zn", "space_group": "Fm-3m", "property": "Seebeck coefficient against doping and temperature", "of": {"carriers": "electrons"}, "method": {"name": "Boltzmann equation at a constant relaxation time, on r²SCAN's bands with spin–orbit coupling", "program": "The DFT code and BoltzTraP2 26.3.1", "known_error": "In our tests on six undoped semimetals at 300 K, it had the wrong sign in four, and missed the measured coefficients by 9 to 177 μV/K. In later tests with the DFT code on ScAs and WSi₂, whose bands overlap by over 1 eV, it had the right signs, and missed their small coefficients by up to 7 μV/K. Our only test on a doped crystal whose bands overlap by over 0.1 eV in r²SCAN was Cu₃SbSe₄, which is really a semiconductor, and there it missed measured coefficients by up to 340 μV/K."}, "notes": ["Each mass is that of one parabolic band with as many electrons and the same conductivity or Seebeck coefficient. Those are of the electrons alone, and count the undoped crystal's own among them. The Seebeck mass is null where no such band was found.", "While one sign of carrier conducts, the coefficient depends on how the relaxation time changes with energy, and not on its length. The second set of values has scattering in proportion to the density of states, which in doped crystals missed measurements by more, nearly always falling short, and sometimes had the wrong sign. Among undoped semimetals it had the measured sign in CoSi, NbP, NbAs, TaAs and ScAs, but on r²SCAN's bands not in Fe₂VAl.", "Doping only moves the Fermi level in the static crystal's bands, which is crude at 10²¹ per cm³. Phonon drag and polarons are left out, and whether the crystal can be so doped or so heated isn't calculated."], "caution": "Some of these results are doubtful; see the notes after them.", "values": {"seebeck_coefficient_microvolt_per_K": null}, "structure": {"cell": {"a": 6.421}, "sites": [["Mg", "4a", 0, 0, 0], ["Ag", "8c", 0.25, 0.25, 0.25], ["Zn", "4b", 0.5, 0.5, 0.5]], "relaxed_in": "r²SCAN", "starting_structure": "a measured one from the Crystallography Open Database"}, "ground_state": {"method": "r²SCAN", "program": "dft", "energy_above_hull_meV_per_atom": 4, "magnetic_order": "none"}, "notes_on_the_results": {"notes": ["The interpolation misses further points by about 17 meV, which is more than our check allows. So the figures are only a guide, and aren't counted as this crystal's values.", "The undoped crystal's own electrons and holes change the coefficient by 10 μV/K or more up to 10²¹ per cm³ at 300 K, up to 10²¹ at 600 K and up to 10²¹ at 900 K, and the second set's often at heavier doping and lower temperature too. Those values, of which some even have their sign reversed, hang on the overlap, and on giving electrons and holes the same relaxation time. r²SCAN can close a real gap.", "The bands have an overlap of 5.91 eV, against an overlap of 5.79 eV without spin–orbit coupling. A narrow gap or an overlap can change much with the method, and these results with it.", "Within 0.3 eV of their bottom, the conduction bands have minima at W (6 valleys). Valleys with a barrier of under 15 meV between them count as one.", "BoltzTraP2 interpolated the bands from 649 k-points that symmetry leaves distinct, and misses further points in and around the overlap by about 17 meV.", "If the real crystal has a gap, even HSE06 may leave it too narrow or closed, since the structure was relaxed without one, which can move the bonds that set it.", "The undoped values hang on the overlap, and the coefficient above all on the assumption that electrons and holes have the same relaxation time. At 300, 600 and 900 K the two sets disagree even in its sign, so the bands alone don't settle it.", "No doping that was calculated gives the coefficient the carriers' own sign, so they have no power factor."]}, "run_times": {"this_property": ["r²SCAN+SOC single point with band energies (4 atoms, 9×9×9 k-mesh, bands at 29 k-points): 11 s on 4 vCPUs (AMD EPYC).", "r²SCAN+SOC single point with band energies, 3 runs (4 atoms, 9×9×9 k-mesh): from 10 s (bands at 254 k-points) to 12 s (bands at 250 k-points) on 16 vCPUs (AMD EPYC), summing to 33 s.", "BoltzTraP2, band interpolation and Boltzmann transport (4 atoms, 7 bands, 649 irreducible k-points): 46 s on 4 vCPUs (AMD EPYC).", "BoltzTraP2, band interpolation and search for valleys (4 atoms, 7 bands, 649 irreducible k-points): 35 s on 4 vCPUs (AMD EPYC).", "Together these used 15 vCPU-minutes."]}}